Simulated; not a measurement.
{"formula": "EuCuTeF", "space_group": "P4/nmm", "property": "refractive index and optical absorption", "method": {"name": "r²SCAN by independent particles, moved to HSE06's gap, without excitons, local fields, phonons or spin–orbit coupling", "program": "dft", "known_error": "We have no test on magnets, and in our tests on 54 other crystals with direct gaps over 1.2 eV, it missed the refractive index measured below the gap by 3% on average."}, "notes": ["The onsets share the error of HSE06's gap. In our tests on three rock-salt chalcogenides of divalent europium, HSE06's gap was 1 to 1.5 eV narrower than the measured one, and we have no test on its other compounds.", "The remaining notes are on the crystal's structure and ground state.", "r²SCAN can make the volume of a compound of divalent Eu 5% too small.", "r²SCAN puts europium's filled 4f states too high, so the real gap may be much wider than r²SCAN's.", "With spin–orbit coupling a gap in r²SCAN is usually too narrow, so it needn't be nearer the real one than the gap without.", "r²SCAN can choose the wrong magnetic order, or give one to a crystal that really has none."], "caution": "Some of these results are doubtful; see the notes after them.", "structure": {"origin_choice": 2, "cell": {"a": 4.205, "c": 9.148}, "sites": [["Eu", "2c", 0.25, 0.25, 0.3493], ["Cu", "2a", 0.75, 0.25, 0], ["Te", "2c", 0.25, 0.25, 0.8232], ["F", "2b", 0.75, 0.25, 0.5]], "relaxed_in": "r²SCAN", "starting_structure": "a calculated one from the Materials Project"}, "values": {"refractive_index_at_long_wavelengths": 2.56, "electronic_permittivity": 6.54, "refractive_index_at_589_nm": 2.8, "refractive_index_at_589_nm_by_polarisation": {"across c": 2.85, "along c": 2.71}, "birefringence_at_long_wavelengths": 0.112, "birefringence_at_589_nm": 0.143, "abbe_number": null, "onset_of_direct_absorption_at_1_per_μm_eV": 2.46, "onset_above_band_gap_eV": 0.22, "onset_of_direct_absorption_at_10_per_μm_eV": 2.78, "direct_absorption_at_589_nm_per_μm": 0, "efficiency_of_an_ideal_solar_cell_0.5_μm_thick_by_direct_absorption_percent": 12.5}, "ground_state": {"method": "r²SCAN", "program": "dft", "energy_above_hull_meV_per_atom": 37, "magnetic_order": "ferromagnetic", "kind_of_order_is_decided_in_this_method": false}, "notes_on_the_results": {"notes": ["Every transition is moved up by 1.36 eV, which makes the least direct gap 2.24 eV, as in HSE06. That is also its band gap, to within 0.02 eV.", "The transition across r²SCAN's least direct gap, at Γ, is forbidden or nearly so: its Kane energy 2|p|²/m is under 0.01 eV. The first transition at that point whose mean Kane energy is 1 eV or more lies 1.28 eV higher.", "Some polarisation reaches 1 per μm at 2.41 eV, and at 2.67 eV all of them do, a spread of 0.26 eV. By axis, it is first reached at 2.41 eV across c and 2.67 eV along c.", "Up to 9 eV, the mean ε₂, smoothed, has peaks of 5.1 at 2.9 eV, 12 at 5.2 eV and 9.5 at 7.8 eV.", "The mean index rises by 0.3402 from 656 to 486 nm, for an Abbe number of 5.3, which doesn't count, since the crystal absorbs at or near those wavelengths.", "Sunlight (AM1.5G) offers 10.0 mA/cm² above the band gap of 2.24 eV, of which a film 500 nm thick on a mirror, with no reflection at its front, absorbs 7.0. With only the radiative loss of a perfect absorber with that gap, a film's efficiency would be 12.5%. That is as uncertain as the absorption near the edge.", "The shift exceeds the gap that it corrects, so the strength of the absorption near the edge is uncertain. Where that absorption is strong, the index is uncertain too, even at long wavelengths. In a magnet one shift for all transitions is crude, and those within an ion's own shell, which colour many such crystals, are missing. If p, d or f levels of Te form a band edge, spin–orbit coupling mixes them, which can brighten a weak or forbidden transition, though not one that parity forbids, and can shrink the spread between polarisations. r²SCAN misplaces the f levels of Eu, so the transitions from or to them are unreliable.", "Spin–orbit coupling, which is left out, narrows the band gap by an estimated 0.26 eV, and may move the onsets by as much. The absorption at 589 nm could then be much stronger.", "The remaining notes are on the crystal's structure and ground state.", "Going by its formulas, the lowest mixture of competing phases holds more trivalent Eu than the crystal does. r²SCAN binds that ion too weakly, and so puts the crystal too low against that mixture.", "The magnetic order is undecided, since the lowest states are too close to rank with confidence.", "The gap depends on the order: in r²SCAN and on the same k-points, another state, with opposed spins and no net moment, has a gap that is 0.06 eV wider."]}, "run_times": {"this_property": ["HSE06 single point with band energies, 2 runs (8 atoms, 75 k-points, spin-polarised): 28 s (bands at 1 k-point) and 45 s (bands at 9 k-points) on 16 vCPUs (AMD EPYC).", "r²SCAN single point with independent-particle optics, 2 runs (8 atoms, 256 k-points, spin-polarised): 47 s (1 k-point for the optics, 36 empty bands) and 6.8 min (56 empty bands) on 4 vCPUs (AMD EPYC).", "Together these used 50 vCPU-minutes."]}}